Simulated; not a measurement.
{"formula": "Mn2AsP", "space_group": "Pmma", "property": "relaxed structure and formation energy", "method": {"name": "r²SCAN", "program": "dft", "known_error": "On magnetic metals in our tests, it missed measured formation enthalpies by 0.08 eV per atom and volumes by 2% on average. Its competing phases and elements may have used any of our builds. Put on one zero, their energies agreed within 0.13 meV per atom in nine of ten, but about one magnetic run in fifty ended in another state."}, "notes": ["A learned potential took the relaxation's first steps, and DFT finished it. No distortion of lower symmetry was looked for, except any that an order of spins or orbitals brings, so the crystal may be unstable against one.", "The hull is built from a list of measured and predicted phases of these elements, in the same method. Most of those were relaxed by a learned potential and then loosely by DFT, which in a few left the potential's cell as it was.", "In our tests the cohesive energies of 22 transition metals missed by 0.4 eV per atom on average, and a compound carries its elements' errors in proportion.", "The states at the Fermi level are averaged over about 0.1 eV.", "A label such as Mn1 counts that element's sites, in the structure's order.", "r²SCAN can give a metal moments that are too large, or that the real one lacks, and can choose the wrong order.", "r²SCAN's large moments on Mn made several metals' volumes over 5% too large in our tests."], "caution": "Some of these results are doubtful; see the notes after them.", "values": {"formation_energy_eV_per_atom": -0.464, "energy_above_hull_meV_per_atom": 38, "cohesive_energy_eV_per_atom": 3.64, "band_gap_eV": 0.0, "states_at_fermi_level_per_eV_per_atom": 0.42, "unenhanced_sommerfeld_coefficient_mJ_per_K2_per_mol_of_atoms": 1.0, "density_g_per_cm3": 5.56, "volume_Å3_per_atom": 16.12, "magnetic_order": "ferromagnetic", "kind_of_order_is_decided_in_this_method": true, "net_moment_μB_per_formula_unit": 7.01, "dimensions_of_bonding": 3, "is_polar": false, "nearest_neighbours_Å": {"Mn–As": 2.53, "Mn–P": 2.53}, "neighbours": {"Mn1": "4 P at 2.53 Å, 2 As at 2.53 Å and 2 Mn at 2.80 Å [MnP₄As₂ octahedron]", "Mn2": "2 P at 2.53 Å, 4 As at 2.53 Å and 2 Mn at 2.80 Å [MnP₂As₄ octahedron]", "As": "6 Mn at 2.53 Å", "P": "6 Mn at 2.53 Å"}, "lowest_mixture_of_other_formulas": [{"formula": "MnAs", "space_group": "P6_3/mmc", "share_of_atoms": 0.5, "formation_energy_eV_per_atom": -0.446, "structure_is_from": "the Materials Project"}, {"formula": "MnP", "space_group": "Pnma", "share_of_atoms": 0.5, "formation_energy_eV_per_atom": -0.558, "structure_is_from": "the Materials Project"}], "energy_above_that_mixture_meV_per_atom": 38}, "structure": {"cell": {"a": 5.591, "b": 3.646, "c": 6.326}, "sites": [["Mn", "2a", 0, 0, 0], ["Mn", "2d", 0, 0.5, 0.5], ["As", "2e", 0.25, 0, 0.3334], ["P", "2f", 0.25, 0.5, 0.8324]], "relaxed_in": "r²SCAN", "before_relaxation": {"source": "a calculated one from the Materials Project", "space_group": "Pmc2_1", "cell": {"a": 3.32, "b": 5.97, "c": 5.352}, "sites": [["Mn", "2a", 0, 0.0511, 0], ["Mn", "2b", 0.5, 0.436, 0.0028], ["As", "2a", 0, 0.3257, 0.3164], ["P", "2b", 0.5, 0.1678, 0.7052]]}}, "notes_on_the_results": {"notes": ["The crystal's relaxation moved far from the starting structure.", "The crystal's relaxation began in space group Pmc2_1 with 8 atoms in the primitive cell, and ended within 0.03 Å of the higher symmetry of space group Pmma.", "Through its 2 As and 4 P, Mn1 shares faces with 2 Mn, edges with 6 Mn, and corners with 12 Mn (Mn–P/As–Mn 130 to 131°). Through its 4 As and 2 P, Mn2 shares faces with 2 Mn, edges with 6 Mn, and corners with 12 Mn (Mn–As/P–Mn 131°).", "The formation energy is relative to antiferromagnetic δ-Mn (lower in r²SCAN than its usual form), black As (not its usual form) and black P (measured enthalpies usually start from red P or else from white P, which lies higher).", "Another structure of this formula, one from OQMD in space group P-6m2, lies 20 meV per atom below the crystal. That structure has a formation energy of −0.484 eV per atom and 15.6 Å³ per atom, and is listed with 8 atoms in its primitive cell. On its own mesh of k-points, that structure's gap is zero in r²SCAN (a full calculation may find another magnetic order, and a gap that differs by about 1 eV)."]}, "run_times": {"relaxation_and_ground_state": ["r²SCAN single point (8 atoms, 90 k-points, spin-polarised): 7 s on 4 vCPUs (AMD EPYC 9R45).", "r²SCAN relaxation, 2 runs (8 atoms, spin-polarised): 26 s (700 k-points, 6 steps) and 38 s (360 k-points, 13 steps) on 16 vCPUs (AMD EPYC).", "r²SCAN relaxation (8 atoms, 300 k-points, spin-polarised, 6 steps): 4 s on one H100 GPU.", "r²SCAN relaxation (8 atoms, 672 k-points, spin-polarised, 7 steps): 5.7 min on 4 vCPUs (AMD EPYC 7R13).", "r²SCAN single point, 15 runs (spin-polarised): from 33 s (8 atoms, 320 k-points, light settings) to 52 s (8 atoms, 378 k-points, light settings) on 4 vCPUs (Intel Xeon), summing to 11 min.", "r²SCAN single point, 20 runs (spin-polarised): from 7 s (16 atoms, 120 k-points, light settings) to 30 s (16 atoms, 150 k-points, light settings) on 16 vCPUs, summing to 4.8 min.", "r²SCAN relaxation, 6 runs (spin-polarised): from 25 s (8 atoms, 300 k-points, 7 steps) to 87 s (16 atoms, 189 k-points, 8 steps) on 16 vCPUs (AMD EPYC), summing to 4.9 min.", "r²SCAN single point with band energies (8 atoms, 672 k-points, bands at 300 k-points, spin-polarised): 14 s on 16 vCPUs (AMD EPYC).", "Together these used 4.1 vCPU-hours and 4 s of an H100."]}}